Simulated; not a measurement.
{"formula": "Sr3TiO5", "space_group": "I4/mcm", "property": "Raman spectrum", "method": {"name": "harmonic modes at Γ, from force constants, Born charges and Raman tensors by perturbation theory in r²SCAN, with Placzek's formula for a powder's areas at 532 nm and 300 K, off resonance", "program": "The DFT code, with our own scripts for the modes, their symmetries and their areas", "known_error": "In our tests on 40 insulators, half of 110 measured Raman lines were met within 1.4%, and nine in ten within 7%; none of those crystals had an imaginary mode at Γ."}, "notes": ["Strongest means of largest area. Widths aren't calculated, and a narrow line may stand taller.", "Only a few kinds of bond are examined in naming a mode's motion, so it may also stretch others.", "Wavevectors q are in the reciprocal axes of the conventional cell.", "The remaining notes are on the crystal's structure and ground state.", "In a wide-gap oxide of Ti, V, Nb, Ta, Mo or W, the gap in r²SCAN is typically 0 to 15% below the measured edge of absorption, by our tests."], "caution": "Some of these results are doubtful; see the notes after them.", "structure": {"cell": {"a": 6.897, "c": 11.448}, "sites": [["Sr", "4a", 0, 0, 0.25], ["Sr", "8h", 0.1791, 0.6791, 0], ["Ti", "4b", 0, 0.5, 0.25], ["O", "4c", 0, 0, 0], ["O", "16l", 0.1453, 0.6453, 0.3474]], "relaxed_in": "r²SCAN", "starting_structure": "a calculated one from the Alexandria database"}, "values": {"lines_allowed_by_symmetry": 15, "strongest_line_cm-1": null, "strongest_line_percent_of_area": null, "strongest_line_efficiency_1e-9_per_cm_per_sr": null, "total_efficiency_1e-9_per_cm_per_sr": null, "lines": [{"frequency_cm-1": 86, "symmetry": "B1g", "area_percent_of_strongest": null, "kinetic_energy_and_motion": "Sr 100%"}, {"frequency_cm-1": 90, "symmetry": "Eg", "area_percent_of_strongest": null, "kinetic_energy_and_motion": "Sr 97%"}, {"frequency_cm-1": 113, "symmetry": "Eg", "area_percent_of_strongest": null, "kinetic_energy_and_motion": "Sr 64%, Ti 22%"}, {"frequency_cm-1": 148, "symmetry": "A1g", "area_percent_of_strongest": null, "kinetic_energy_and_motion": "Sr 99%"}, {"frequency_cm-1": 160, "symmetry": "Eg", "area_percent_of_strongest": null, "kinetic_energy_and_motion": "O 80%, Sr 17%"}, {"frequency_cm-1": 168, "symmetry": "B2g", "area_percent_of_strongest": null, "kinetic_energy_and_motion": "Sr 68%, Ti 20%"}, {"frequency_cm-1": 183, "symmetry": "Eg", "area_percent_of_strongest": null, "kinetic_energy_and_motion": "O 69%, Ti 18%"}, {"frequency_cm-1": 244, "symmetry": "B2g", "area_percent_of_strongest": null, "kinetic_energy_and_motion": "O 50%, Sr 27%, Ti 22%; shifts TiO₄ groups"}, {"frequency_cm-1": 255, "symmetry": "B1g", "area_percent_of_strongest": null, "kinetic_energy_and_motion": "O 100%; bends TiO₄ groups"}, {"frequency_cm-1": 343, "symmetry": "Eg", "area_percent_of_strongest": null, "kinetic_energy_and_motion": "O 68%, Ti 22%; bends TiO₄ groups"}, {"frequency_cm-1": 367, "symmetry": "A1g", "area_percent_of_strongest": null, "kinetic_energy_and_motion": "O 99%; bends TiO₄ groups"}, {"frequency_cm-1": 400, "symmetry": "B2g", "area_percent_of_strongest": null, "kinetic_energy_and_motion": "O 70%, Ti 25%; bends TiO₄ groups"}, {"frequency_cm-1": 750, "symmetry": "Eg", "area_percent_of_strongest": null, "kinetic_energy_and_motion": "O 66%, Ti 33%; stretches Ti–O antisymmetrically"}, {"frequency_cm-1": 751, "symmetry": "B2g", "area_percent_of_strongest": null, "kinetic_energy_and_motion": "O 68%, Ti 32%; stretches Ti–O antisymmetrically"}, {"frequency_cm-1": 800, "symmetry": "A1g", "area_percent_of_strongest": null, "kinetic_energy_and_motion": "O 100%; stretches Ti–O symmetrically"}], "optical_modes_by_where_symmetry_allows_them": {"Raman": "3A1g + 2B1g + 4B2g + 6Eg", "infrared": "5A2u + 8Eu", "neither Raman nor infrared": "2A1u + 3A2g + 3B1u + B2u"}, "mean_electronic_permittivity": 3.68}, "ground_state": {"method": "r²SCAN", "program": "dft", "energy_above_hull_meV_per_atom": 64, "magnetic_order": "none"}, "notes_on_the_results": {"notes": ["By the unsettled areas, the line of largest area, at 800 cm⁻¹ and of symmetry A1g, has an efficiency of 199 × 10⁻⁹ per cm and steradian, and 53% of the area of all the lines. Together, they have 379 × 10⁻⁹ per cm and steradian.", "No strongest line or area counts as a value, since the structure is unstable as calculated.", "In the vibration at 800 cm⁻¹, with the largest move of an atom taken as 0.1 Å, the first-order changes of length include +0.10 Å for Ti–O (1.80 Å long) and −0.10 to 0.00 Å for Sr–O (2.45 to 2.87 Å long, and changing most at 2.45).", "For the three strongest lines by the unsettled areas, the sites with at least 15% of the kinetic energy are: O2 (100%) in the A1g line at 800 cm⁻¹; O2 (100%) in the B1g line at 255 cm⁻¹; O2 (99%) in the A1g line at 367 cm⁻¹. An element's sites are numbered in the structure's order.", "An imaginary frequency means that in r²SCAN the crystal would distort along that vibration. Moving the atoms along the vibration at 80i cm⁻¹ would lower the space group to I4cm.", "An imaginary mode, A2u at 80i cm⁻¹, isn't Raman-active, and so isn't among the lines.", "Its harmonic spectrum, by frozen waves, has a mode of 131i cm⁻¹ at the zone-boundary point q = (0, 0, 1), so the crystal may distort at 0 K, and all of this is for the undistorted structure."]}, "run_times": {"this_property": ["r²SCAN DFPT Γ-point phonons, permittivity and Born charges with their ground state (18 atoms, 32 k-points, further k-points of its own for the field's response): 28 s on 16 vCPUs (AMD EPYC).", "r²SCAN DFPT Raman tensors and χ⁽²⁾ with their ground state (18 atoms, 3×3×3 k-mesh, 4×4×4 k-mesh for the density and further k-points of its own for the field's response): 59 s on 16 vCPUs (AMD EPYC).", "Together these used 23 vCPU-minutes."]}}